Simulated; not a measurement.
{"title": "Dissociative adsorption, on bare InP(110): TiCl₄ dissociates at its bond to Cl", "sort": "dissociative adsorption", "process": "Steps of this sort occur in chemical vapour and atomic layer deposition. These molecules and this surface are one of many combinations that were calculated for comparison, and need not be a working process.", "equation": "TiCl₄ → TiCl₃* + Cl*", "notation": "A star marks what is bound to the surface.", "surface": "bare InP(110)", "molecules": ["TiCl₄, titanium tetrachloride"], "series": [{"series": "on several surfaces: TiCl₄ dissociates at its bond to Cl", "what_changes": "the surface", "here": "bare InP(110)"}, {"series": "on bare InP(110): MCl₄ dissociates at its bond to Cl", "what_changes": "the central atom M", "here": "Ti"}, {"series": "on bare InP(110): TiL₄ dissociates at its bond to L", "what_changes": "the ligand L", "here": "Cl"}], "method": {"slab": "The slab was cut from the bulk crystal, with 5 atomic layers and a bare, relaxed back. The lowest 2 are held. The cell has r²SCAN+rVV10's own lattice constants. For this record DFT relaxed all but the 24 held atoms of the slab's 60 (In₃₀P₃₀), in a periodic cell of 12.49 by 11.77 Å at 90° (1.47 nm²) that is 25 Å high.", "dft": "Plane-wave PAW DFT in our DFT code, with a cutoff of 510 eV (around which the plane waves fade out), a 2×2 mesh of k-points shifted from Γ by 0.5 and 0.5 of a step, Gaussian smearing of 0.01 eV and a dipole correction. Each gas is one molecule in a box, at the same cutoff. Structures were converged on r²SCAN+rVV10's own forces, to 0.03 eV/Å unless a doubt says otherwise, by our optimiser, in which a learned potential only chooses the next point. Each energy is then a single point with a search for lower electronic states, magnetic ones included. The values in HSE06-D3(BJ), rev-vdW-DF2 and RPBE are such single points on r²SCAN+rVV10's structures, and not those methods' own minima or saddles. RPBE has no dispersion term, so can put a state that dispersion binds, as it does a large adsorbed molecule, far too high.", "search": "Paths were searched with the potential PET-MAD (PET-MAD-S 1.6, learned from r²SCAN without spin), with D3(BJ) added. From 4 choices of reacting atoms it relaxed 201 poses with the bonds half made, tried to climb from 13 of them to saddles, and drove the bonds from 20 other starts, and found 26 paths, repeats included. The choices were of these sorts: with the molecule's Ti brought to a P atom bonded to three In, and its Cl to an In atom bonded to three P, across the bond between those; with the molecule's Ti brought to a P atom bonded to four In, and its Cl to an In atom bonded to three P, across the bond between those. A second learned potential made 126 further searches for saddles and relaxed 200 poses of the adsorbed gas. 3 of the lowest paths were then tried in DFT. The record gives one that runs downhill from the gas if there is one, and otherwise the lowest, preferring those without side reactions. Each saddle has a negative curvature in DFT, and was followed down on both sides. A lower path, or another reaction altogether, may exist. Any barrier between the gas and the path's start wasn't searched for in DFT.", "zero_point_terms": "They are harmonic, from the vibrations of 11 atoms at and around the reacting bonds, with all the others held. Each is for r²SCAN+rVV10's own states, and needn't suit a method whose value is between others.", "warnings": "The optimiser's points go through the program's interface for dynamics, which can warn of a trajectory's energy whenever the search jumps to an unrelated structure. A real change of electronic state at a given structure shows against its single point, and is then listed as a doubt."}, "known_errors": ["This sort of step missed our check against measurements. Against 2 measured activation energies of water's and methanol's sticking on Si(001), with zero-point terms added, r²SCAN+rVV10 was off by 0.45 eV on average (123% of their mean size), and too low in each. On the same structures the error was 0.27 eV (74%) in HSE06-D3(BJ), 0.33 eV (92%) in rev-vdW-DF2, 0.15 eV (40%) in RPBE. An apparent activation energy of sticking is only a rough measure of the saddle's energy from the gas. No precursor was checked.", "In 97 random steps of this kind, searched with one potential, a second search with twice the tries found a path more than 0.1 eV lower, or one with no barrier, in 16, where barriers averaged 0.9 eV. Three slower ones hadn't ended, and neither search can find a mechanism that wasn't among its routes.", "On our structures, mostly of non-metals, VASP's single points repeated 133 of r²SCAN+rVV10's barriers to 0.008 eV on average (1% of their mean size), and 159 reaction energies to 0.012 eV (1%). A finer k-mesh moved such values by under 0.01 eV on average (under 1%), and by 0.17 eV at most.", "Energies are electronic ones, extrapolated to no smearing, with no zero-point, thermal or entropy terms and no spin–orbit coupling. They hold for this slab and coverage, and the slab's size wasn't varied for this case."], "reacting_bonds": {"site_and_mechanism": "with the molecule's Ti brought to a P atom bonded to three In, and its Cl to an In atom bonded to three P, across the bond between those", "bonds_to_form": ["Ti61–P60", "Cl62–In50"], "bonds_to_break": ["Ti61–Cl62"], "bonds_free_to_break_or_stay": ["P60–In50"]}, "outcome": "One saddle was found on the path.", "values": [{"quantity": "barrier", "definition": "The energy of the saddle less that of the path's start.", "eV": {"r²SCAN+rVV10": 0.19, "HSE06-D3(BJ)": 0.15, "rev-vdW-DF2": 0.17, "RPBE": 0.04}, "agreement": "The slab's 3 methods with dispersion span 0.04 eV, or 21% of r²SCAN+rVV10's value.", "zero_point_term_to_add_eV": {"r²SCAN+rVV10": 0.0}}, {"quantity": "saddle's energy from the gas", "definition": "The energy of the saddle less that of the reactants apart. It's negative where the saddle lies below the gas's level.", "eV": {"r²SCAN+rVV10": -1.05, "HSE06-D3(BJ)": -1.36, "rev-vdW-DF2": -0.82, "RPBE": 0.21}, "agreement": "The slab's 3 methods with dispersion agree on the sign, and span 0.54 eV, or 51% of r²SCAN+rVV10's value. RPBE, without dispersion, has the opposite sign to r²SCAN+rVV10.", "zero_point_term_to_add_eV": {"r²SCAN+rVV10": 0.01}}, {"quantity": "reverse barrier", "definition": "The energy of the saddle less that of the path's end.", "eV": {"r²SCAN+rVV10": 0.24, "HSE06-D3(BJ)": 0.24, "rev-vdW-DF2": 0.23, "RPBE": 0.15}, "agreement": "The slab's 3 methods with dispersion span 0.01 eV, or 4% of r²SCAN+rVV10's value.", "zero_point_term_to_add_eV": {"r²SCAN+rVV10": 0.0}}, {"quantity": "largest rise", "definition": "Each method's own largest rise from one state to a later one, between the reactants and the products, among the states that it calculated. In r²SCAN+rVV10 it's from the path's start to the saddle.", "eV": {"r²SCAN+rVV10": 0.19, "HSE06-D3(BJ)": 0.15, "rev-vdW-DF2": 0.17, "RPBE": 0.21}, "agreement": "The slab's 3 methods with dispersion span 0.04 eV, or 21% of r²SCAN+rVV10's value.", "zero_point_term_to_add_eV": {"r²SCAN+rVV10": 0.0}}, {"quantity": "adsorption energy", "definition": "The energy of the path's start less that of the reactants apart. It's negative where the gas binds, before it reacts. Only places near the reacting sites were searched.", "eV": {"r²SCAN+rVV10": -1.24, "HSE06-D3(BJ)": -1.51, "rev-vdW-DF2": -0.99, "RPBE": 0.17}, "agreement": "The slab's 3 methods with dispersion agree on the sign, and span 0.52 eV, or 42% of r²SCAN+rVV10's value. RPBE, without dispersion, has the opposite sign to r²SCAN+rVV10.", "zero_point_term_to_add_eV": {"r²SCAN+rVV10": 0.01}}, {"quantity": "reaction energy", "definition": "The energy of the path's end less that of the reactants apart. It's negative where the step releases energy. The product is the minimum in which this path ends, and may not be the lowest.", "eV": {"r²SCAN+rVV10": -1.29, "HSE06-D3(BJ)": -1.6, "rev-vdW-DF2": -1.05, "RPBE": 0.05}, "agreement": "The slab's 3 methods with dispersion agree on the sign, and span 0.55 eV, or 43% of r²SCAN+rVV10's value. RPBE, without dispersion, has the opposite sign to r²SCAN+rVV10.", "zero_point_term_to_add_eV": {"r²SCAN+rVV10": 0.01}}], "rate_constants": {"about": "log₁₀ of rates in s⁻¹ over one saddle at one site, by harmonic transition-state theory. Each takes its method's energies, and r²SCAN+rVV10's quantum vibrations of the atoms that the zero-point terms cover, with those under 50 cm⁻¹ raised to that. The spread is that of the methods with dispersion. It isn't the whole error, since tunnelling, other paths, anharmonic motion and the other atoms' entropy are left out. None is given where a barrier is too low for the theory, or from a molecule that the method binds by under 3kT. They haven't been checked against measurements, and aren't rates of growth or etching.", "tables": [{"of": "From the path's start over the saddle. The molecule can desorb instead, so this doesn't rank gases by how readily they react.", "rates": [{"celsius": 100, "log10_per_second": {"r²SCAN+rVV10": 10.2, "HSE06-D3(BJ)": 10.8, "rev-vdW-DF2": 10.4, "RPBE": null}, "spread_in_decades": 0.6}, {"celsius": 200, "log10_per_second": {"r²SCAN+rVV10": 10.8, "HSE06-D3(BJ)": 11.2, "rev-vdW-DF2": 10.9, "RPBE": null}, "spread_in_decades": 0.4}, {"celsius": 300, "log10_per_second": {"r²SCAN+rVV10": 11.1, "HSE06-D3(BJ)": 11.5, "rev-vdW-DF2": 11.2, "RPBE": null}, "spread_in_decades": 0.4}, {"celsius": 400, "log10_per_second": {"r²SCAN+rVV10": 11.4, "HSE06-D3(BJ)": 11.7, "rev-vdW-DF2": 11.5, "RPBE": null}, "spread_in_decades": 0.3}]}, {"of": "Backwards from the path's end over the saddle.", "rates": [{"celsius": 100, "log10_per_second": {"r²SCAN+rVV10": 8.9, "HSE06-D3(BJ)": 8.9, "rev-vdW-DF2": 8.9, "RPBE": 10.0}, "spread_in_decades": 0.0}, {"celsius": 200, "log10_per_second": {"r²SCAN+rVV10": 9.5, "HSE06-D3(BJ)": 9.6, "rev-vdW-DF2": 9.6, "RPBE": 10.5}, "spread_in_decades": 0.1}, {"celsius": 300, "log10_per_second": {"r²SCAN+rVV10": 10.0, "HSE06-D3(BJ)": 10.0, "rev-vdW-DF2": 10.0, "RPBE": 10.7}, "spread_in_decades": 0.0}, {"celsius": 400, "log10_per_second": {"r²SCAN+rVV10": 10.3, "HSE06-D3(BJ)": 10.3, "rev-vdW-DF2": 10.3, "RPBE": 10.9}, "spread_in_decades": 0.0}]}]}, "notes": ["A separate search over sites and conformers found no product of this equation alone that lies more than 0.05 eV below this path's."], "states": {"about": "All of these are r²SCAN+rVV10's, unless a key names another method. An atom's number is its place in the cell, and a bonded neighbour is any atom within about 1.3 times the sum of the covalent radii, which at a saddle can be a mere contact. Energies count from the surface before the step, with any arriving gas far away. An imaginary wavenumber is from DFT's curvature along a direction that the optimiser's model gave, so its size is a lower limit. A slab's gap and edges are those of the whole thin slab at its k-points, surface states and underside included, so they aren't the material's own. Those points omit Γ, so they can overstate even the slab's gap, and serve only to compare states. Where a molecule has no bound empty level, its LUMO is a state of its box. The dipole is the whole cell's, and is positive where its positive end is on top.", "in_order": [{"state": "the surface before the step", "is": "a minimum", "lengths_Å": {"P60–In50": 2.51}, "bonded_neighbours_Å": {"In50": "P60 2.51, P56 2.51, P44 2.52", "P60": "In50 2.51, In54 2.51, In37 2.57"}, "bader_charges_e": {"In50": 0.87, "P60": -0.82}, "gap_eV": {"r²SCAN+rVV10": 1.87, "HSE06-D3(BJ)": 2.25}, "band_edges_from_the_vacuum_eV": {"r²SCAN+rVV10": {"highest_filled": -5.66, "lowest_empty": -3.79}, "HSE06-D3(BJ)": {"highest_filled": -5.86, "lowest_empty": -3.61}}, "dipole_e_Å": 0.0}, {"state": "the arriving gas", "is": "a molecule of TiCl₄", "lengths_Å": {"Ti61–Cl62": 2.17}, "bonded_neighbours_Å": {"Ti61": "Cl65 2.17, Cl63 2.17, Cl64 2.17, Cl62 2.17", "Cl62": "Ti61 2.17"}, "bader_charges_e": {"Ti61": 2.03, "Cl62": -0.51}, "homo_lumo_gap_eV": {"r²SCAN+rVV10": 4.07, "HSE06-D3(BJ)": 5.11}}, {"state": "the path's start", "is": "a minimum", "energy_eV": -1.24, "lengths_Å": {"Ti61–P60": 2.47, "Cl62–In50": 3.05, "Ti61–Cl62": 2.3, "P60–In50": 2.55}, "bonded_neighbours_Å": {"In50": "P56 2.48, P44 2.52, P60 2.55", "P60": "Ti61 2.47, In54 2.55, In50 2.55, In37 2.59", "Ti61": "Cl63 2.21, Cl65 2.28, Cl62 2.30, Cl64 2.39, P60 2.47", "Cl62": "Ti61 2.30"}, "bader_charges_e": {"In50": 0.96, "P60": -0.99, "Ti61": 1.96, "Cl62": -0.59, "sum over the atoms from the gas": -0.39}, "gap_eV": {"r²SCAN+rVV10": 1.09, "HSE06-D3(BJ)": 1.76}, "dipole_e_Å": -0.34, "other_bonds_since_the_reactants": "In49–Cl65 and In53–Cl64 formed"}, {"state": "the saddle", "is": "a saddle", "energy_eV": -1.05, "lengths_Å": {"Ti61–P60": 2.36, "Cl62–In50": 2.43, "Ti61–Cl62": 3.2, "P60–In50": 2.63}, "angles_deg": {"Cl62–Ti61–P60": 74, "In50–P60–Ti61": 100, "Ti61–Cl62–In50": 84, "P60–In50–Cl62": 85}, "imaginary_wavenumber_per_cm": 71, "bonded_neighbours_Å": {"In50": "Cl62 2.43, P56 2.51, P44 2.55, P60 2.63", "P60": "Ti61 2.36, In54 2.55, In37 2.55, In50 2.63", "Ti61": "Cl65 2.19, Cl63 2.19, Cl64 2.25, P60 2.36", "Cl62": "In50 2.43"}, "bader_charges_e": {"In50": 1.11, "P60": -1.04, "Ti61": 1.91, "Cl62": -0.64, "sum over the atoms from the gas": -0.42}, "gap_eV": {"r²SCAN+rVV10": 1.26, "HSE06-D3(BJ)": 1.87}, "dipole_e_Å": -0.39, "other_bonds_since_the_reactants": "In53–Cl64 formed"}, {"state": "the path's end", "is": "a minimum", "energy_eV": -1.29, "lengths_Å": {"Ti61–P60": 2.34, "Cl62–In50": 2.38, "Ti61–Cl62": 4.63, "P60–In50": 2.7}, "bonded_neighbours_Å": {"In50": "Cl62 2.38, P56 2.51, P44 2.54, P60 2.70", "P60": "Ti61 2.34, In54 2.59, In37 2.61, In50 2.70", "Ti61": "Cl63 2.16, Cl64 2.23, Cl65 2.23, P60 2.34", "Cl62": "In50 2.38"}, "bader_charges_e": {"In50": 1.12, "P60": -1.04, "Ti61": 1.88, "Cl62": -0.63, "sum over the atoms from the gas": -0.43}, "gap_eV": {"r²SCAN+rVV10": 0.99, "HSE06-D3(BJ)": 1.57}, "dipole_e_Å": -0.22, "other_bonds_since_the_reactants": "In49–Cl65 and In53–Cl64 formed"}]}, "structures": {"about": "Positions in Å of the reacting groups and the atoms that hold them, with the vacuum along +z. The slab is periodic in its plane, so two bonded atoms may be printed a cell apart. The minima and saddles are r²SCAN+rVV10's.", "the path's start": "In37 2.05 8.93 12.39; P44 4.18 4.39 12.50; In49 4.13 12.08 14.31; In50 4.31 6.24 14.21; In53 0.07 12.05 14.29; In54 -0.20 6.22 14.09; P56 6.31 7.60 14.76; P60 2.04 7.38 14.47; Ti61 2.26 8.54 16.63; Cl62 3.79 6.90 17.14; Cl63 1.03 7.99 18.37; Cl64 0.49 10.00 15.99; Cl65 3.82 10.21 16.49", "the saddle": "In37 2.06 8.97 12.31; P44 4.18 4.41 12.52; In49 4.17 12.17 14.19; In50 4.33 6.05 14.47; In53 0.05 12.09 14.24; In54 -0.21 6.19 14.09; P56 6.28 7.59 14.80; P60 2.05 7.35 14.28; Ti61 1.87 8.14 16.49; Cl62 3.55 5.43 16.69; Cl63 0.59 6.89 17.76; Cl64 0.56 9.96 16.23; Cl65 3.77 9.04 17.12", "the path's end": "In37 2.10 8.93 12.37; P44 4.17 4.43 12.48; In49 4.14 12.13 14.24; In50 4.39 5.94 14.51; In53 0.02 12.12 14.19; In54 -0.20 6.22 14.11; P56 6.27 7.58 14.81; P60 2.10 7.37 14.47; Ti61 2.05 8.78 16.34; Cl62 3.99 4.58 16.41; Cl63 2.02 7.47 18.06; Cl64 0.23 10.06 16.28; Cl65 3.88 10.06 16.31"}, "run_times": ["search for the step's paths with the learned potential PET-MAD and D3(BJ) (65 atoms): 1,779 s on 16 vCPUs (AMD EPYC).", "first guesses at the step's saddles with the learned potential PET-MAD and D3(BJ) (65 atoms): 171 s on 16 vCPUs (Intel Xeon).", "searches for saddles and their ends with a learned potential, and not DFT, 3 runs (65 atoms): 5 to 109 s each on one shared H100.", "turning groups about their bonds, with no energies: 1 s on 4 vCPUs (Intel Xeon).", "relaxations with a learned potential, and not DFT, 2 runs (65 atoms): 16 to 31 s each on one shared H100.", "checks of the proposed structures with the learned potential PET-MAD and D3(BJ), 2 runs (65 atoms): 25 to 130 s each on 8 vCPUs (AMD EPYC).", "r²SCAN+rVV10 relaxation in our DFT code, with the learned potential PET-MAD choosing the steps, 7 runs (60 to 65 atoms): 61 to 439 s each on 16 vCPUs (AMD EPYC, Intel Xeon).", "r²SCAN+rVV10 single point in our DFT code, with a search for lower electronic states, 10 runs (60 to 65 atoms): 105 to 427 s each on 16 vCPUs (AMD EPYC, Intel Xeon).", "r²SCAN+rVV10 relaxation of a molecule in our DFT code, with the learned potential PET-MAD choosing the steps (5 atoms): 15 s on 8 vCPUs (AMD EPYC).", "r²SCAN+rVV10 single point of a molecule in our DFT code, with a search for lower electronic states (5 atoms): 28 s on 8 vCPUs (AMD EPYC).", "r²SCAN+rVV10 search for saddles and their ends in our DFT code, with the learned potential PET-MAD choosing the steps (65 atoms): 609 s on 16 vCPUs (AMD EPYC).", "search for the lowest product with the learned potential PET-MAD and D3(BJ) (65 atoms): 135 s on 16 vCPUs (AMD EPYC).", "rev-vdW-DF2 single point of a molecule in our DFT code, with a search for lower electronic states (5 atoms): 15 s on 8 vCPUs (AMD EPYC).", "RPBE single point of a molecule in our DFT code, with a search for lower electronic states (5 atoms): 8 s on 8 vCPUs (AMD EPYC).", "HSE06-D3(BJ) single point of a molecule in our DFT code, with a search for lower electronic states (5 atoms): 17 s on 8 vCPUs (AMD EPYC).", "rev-vdW-DF2 single point in our DFT code, with a search for lower electronic states (60 atoms): 47 s on 16 vCPUs (AMD EPYC 9R45).", "RPBE single point in our DFT code, with a search for lower electronic states (60 atoms): 50 s on 16 vCPUs (AMD EPYC).", "HSE06-D3(BJ) single point in our DFT code, with a search for lower electronic states (60 atoms): 339 s on 16 vCPUs (AMD EPYC).", "rev-vdW-DF2 single points on 3 structures in our DFT code, with a search for lower electronic states (65 atoms): 658 s on 16 vCPUs (Intel Xeon).", "RPBE single points on 3 structures in our DFT code, with a search for lower electronic states (65 atoms): 303 s on 16 vCPUs (AMD EPYC).", "HSE06-D3(BJ) single points on 3 structures in our DFT code, with a search for lower electronic states (65 atoms): 56 s on one H100.", "r²SCAN+rVV10 force constants by finite differences in our DFT code, 4 runs (60 to 65 atoms): 471 to 1,139 s each on 16 vCPUs (AMD EPYC, Intel Xeon).", "r²SCAN+rVV10 force constants by finite differences in our DFT code (5 atoms): 82 s on 8 vCPUs (AMD EPYC)."]}